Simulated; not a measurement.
{"property": "core-level binding energies and their shifts (XPS)", "surface": "amorphous Al₂O₃ with 7.2 OH per nm²", "species": "SiMe3(OH) (hydroxytrimethylsilane), adsorbed whole. Its O is bonded to 1 Al of the surface.", "structure_from": "r²SCAN+rVV10 in our DFT code relaxed it, after a search with a learned potential. It's the lowest structure found in which the adsorbate stays whole, and its reactions, which may lead lower, weren't searched for. In that functional it lies at -1.25 eV from the clean slab and the free adsorbate.", "series": ["Core levels after adsorption of trimethylsilyl compounds, Me3SiX, on amorphous Al₂O₃ with 7.2 OH per nm², changing the group X", "Core levels after adsorption of SiMe3(OH) on hydroxylated amorphous oxides, changing the oxide"], "slab": "The slab was cut from a glass that the learned potential PET-MAD-S 1.6 quenched from the melt, and that r²SCAN+rVV10 relaxed to zero stress. Its lower part is held, and carries three split water molecules. That potential placed the water, and annealed the slab, and r²SCAN+rVV10 then chose among several forms. Here its cell has 36 Al, 62 O, 24 H, Si and 3 C in all, on 1.11 nm², which makes 0.90 of the added species per nm². This is one patch of 1.1 nm² of one glass, whose sites differ from each other and from other patches'. The clean face is metastable, as a rearranged form of a slab of 111 atoms lies about 1.0 eV lower in r²SCAN+rVV10.", "definition": "A binding energy is the energy that takes one electron out of that atom's core shell, with the other electrons relaxed and the nuclei held, as in the main line of an X-ray photoelectron spectrum (XPS). It counts from the clean face's vacuum level, with the substrate's own lines held where they are on the clean face, as spectra are aligned in practice. A measured spectrum counts from the sample's Fermi level, and so lies several eV lower, so it's the distances between the lines here, the substrate's included, that compare with one. A shift is this line less the other, so that a positive one is a higher binding energy. Its initial-state part is the change in the depth of the shell's Kohn–Sham level without a hole, and its final-state part is the rest, which is negative where the hole is better screened. Satellites, multiplets and vibrations are left out.", "method": "Plane-wave PAW DFT in VASP 6.6.1, in r²SCAN, HSE06 and PBEsol, all on that one structure, with a cutoff of 450 eV, real-space projectors, Gaussian smearing of 0.05 eV, the Γ point, and the Coulomb kernel cut off across the vacuum. The PAW files are Al_GW, O, H, Si_GW and C. Each energy is the difference of two self-consistent total energies, with and without the hole (ΔSCF). The hole is spherical and has no spin, and the rest of the core is frozen. The runs have no spin. The electron leaves the slab. Our own classical correction turns the thin slab, with a hole in every cell, into a thick solid with one hole. It treats the hole as a charge in a layered dielectric (after Komsa and Pasquarello, Phys. Rev. Lett. 110, 095505, 2013), whose permittivity is the slab's own answer to a field in r²SCAN. With a hole the bands' fillings are held, with few or no empty bands, so VASP's warnings of too few bands and of their order are expected. The energy is minimised until a step gains under 3 meV, or for at most 16 steps (twice, if those still gain over 30), in PBEsol from the ground state's orbitals, and then in each other functional from the last one's. That aims at the state which grows out of the ground state, though where the hole pulls an empty level down, electrons can drift into it. Charges are Bader's, from critic2, and count the hole's own. They're only a rough guide to a shift, since a hole makes its atom's basin swell, and the border between two atoms of one element moves easily. So a species' gain of Bader electrons overstates what the hole draws from the slab, most of all where its atom is bonded to the surface. A bond here is a distance within about 0.4 Å of the sum of two covalent radii.", "scale": "The calculation gives only differences, so each functional is made to match one measured line of each element, which no shift depends on: Si 2p3/2 at 107.1 eV in SiH4 gas (our estimate from the 107.3 eV that Ozaki et al., 2016 give for Si 2p, which we take for the doublet's centre); O 1s at 539.9 eV in H2O gas (as given by Ozaki et al., 2016); C 1s at 290.84 eV in CH4 gas (as given by Wang and Chong, 2025); Al 2p3/2 at 72.7 eV from the Fermi level in aluminium (as given by Preobrajenski et al., 2021), with HSE06 made to match r²SCAN on AlCl3 gas instead. ", "known_errors": "Our lab check was on OH, water and small molecules on oxides, half of them on TiO₂. r²SCAN missed 14 measured shifts between two lines of one element in one sample by 0.30 eV on average, or 11% of their mean size (HSE06 by 0.31 eV and PBEsol by 0.29 eV), and by 1.1 at most, and had the right sign in 14 of the 14 of 0.2 eV or more. It missed 4 distances between lines of unlike elements by 0.34 eV on average, or 0.16% (HSE06 by 0.26 eV and PBEsol by 0.53 eV), and by 0.5 at most. That met our own marks. It had no case like this one, with such a species on this sort of substrate, so these values' errors may be larger. The scale of Al is set in a metallic crystal, and carries over to other materials less well. On such scales r²SCAN's binding energies of gases were off from measurements by -0.1 to +0.1 eV for Sn, -1.2 to -0.3 eV for Ti, -1.1 to -0.3 eV for Cr, +0.3 to +0.4 eV for Fe and +0.2 to +0.9 eV for Co (at most 0.3%), and no other element was tested. A distance between such a line and another element's has that error too, and shifts between like compounds should be surer. On the molecules by which we chose the PAW files, r²SCAN's shifts differed on average from those of all-electron PySCF, whose whole core relaxes, by 0.18 eV for Si (7%; 6 molecules; 0.11 eV in the final-state part alone), 0.03 eV for O (2%; 8 molecules; 0.05 eV in the final-state part alone), 0.05 eV for C (1%; 10 molecules; 0.03 eV in the final-state part alone) and 0.15 eV for Al (6%; 6 molecules; 0.09 eV in the final-state part alone). In tests on a few insulators and semiconductors, a line moved by 0.03 eV on average and 0.16 at most with the holes twice as far apart, at the same coverage (21 holes, in PBEsol); by 0.03 eV on average and 0.10 at most with a thicker slab (9 holes, in PBEsol); by 0.01 eV on average and 0.08 at most with a finer k-mesh (15 holes, in PBEsol); by 0.03 eV on average and 0.13 at most with a cutoff of 600 eV and exact projectors (9 holes, in r²SCAN). Between our thin slabs of one compound, the distance of the substrate's own lines from each other varies by up to about 0.4 eV (0.7 in SrTiO₃). No shift of a surface species from a free molecule was checked against measurements, and such a one also has the error of the face's vacuum level. The lines are for this coverage, and include the field of the species in the other cells. In three PBEsol tests outside metals, a quarter of the coverage moved a line by 0.14 to 0.37 eV, or 14 to 27% of the species' change to the vacuum level. A line also depends on its structure: bonds 0.02 Å shorter moved one molecule's Hf 4f by 0.22 eV.", "substrate": {"about": "Its own lines are of a hole on one atom near the clean slab's middle, which is only 5 Å under its outermost atoms, moved by their initial-state shifts to the mean of that element's atoms there.", "binding_energy_eV": {"Al 2p3/2": {"r²SCAN": 79.2, "HSE06": 79.16, "PBEsol": 78.93}, "O 1s": {"r²SCAN": 536.03, "HSE06": 535.99, "PBEsol": 536.04}}, "standard_deviation_of_those_atoms'_levels_in_r²SCAN_eV": {"Al": 0.38, "O": 0.44}, "electronic_permittivity_in_the_slab's_middle_in_r²SCAN": 2.8, "change_of_the_vacuum_level_from_the_clean_face's_in_r²SCAN_eV": -0.82}, "lines": [{"line": "Si 2p3/2", "atom": "Si1", "which_is": "Si in SiMe3(OH), bonded to O and 3 C", "atoms_like_it_with_itself": 1, "bond_lengths_ang": {"O": [1.7], "C": [1.85, 1.86, 1.86]}, "height_over_the_clean_face's_outermost_heavy_atom_ang": 1.1, "binding_energy_eV": {"r²SCAN": 107.09, "HSE06": 107.15, "PBEsol": 107.0}, "shifts": [{"from": "free SiMe3(OH)'s Si bonded to O and 3 C", "eV": {"r²SCAN": 0.62, "HSE06": 0.65, "PBEsol": 0.54}, "initial-state_part_in_r²SCAN_eV": 1.45, "final-state_part_in_r²SCAN_eV": -0.83}], "in_r²SCAN": {"bader_charge_without_and_with_the_hole_e": [2.9, 2.17], "species'_gain_of_bader_electrons_with_the_hole": 0.09, "correction_for_the_hole's_images_already_included_eV": 3.19}}, {"line": "O 1s", "atom": "O2", "which_is": "O in SiMe3(OH), bonded to H and Si, and to Al of the surface", "atoms_like_it_with_itself": 1, "bond_lengths_ang": {"H": [0.97], "Si": [1.7], "surface Al": [1.97]}, "height_over_the_clean_face's_outermost_heavy_atom_ang": 0.0, "binding_energy_eV": {"r²SCAN": 539.08, "HSE06": 539.05, "PBEsol": 538.98}, "shifts": [{"from": "the substrate's own line", "eV": {"r²SCAN": 3.05, "HSE06": 3.06, "PBEsol": 2.94}, "initial-state_part_in_r²SCAN_eV": 2.24, "final-state_part_in_r²SCAN_eV": 0.81}, {"from": "free SiMe3(OH)'s O bonded to H and Si", "eV": {"r²SCAN": 0.95, "HSE06": 0.97, "PBEsol": 0.84}, "initial-state_part_in_r²SCAN_eV": 2.05, "final-state_part_in_r²SCAN_eV": -1.1}], "in_r²SCAN": {"bader_charge_without_and_with_the_hole_e": [-1.51, -0.92], "species'_gain_of_bader_electrons_with_the_hole": 0.11, "correction_for_the_hole's_images_already_included_eV": 3.05}}, {"line": "C 1s", "atom": "C3", "which_is": "C in SiMe3(OH), bonded to 3 H and Si", "atoms_like_it_with_itself": 3, "bond_lengths_ang": {"H": [1.09, 1.09, 1.09], "Si": [1.86]}, "height_over_the_clean_face's_outermost_heavy_atom_ang": 0.8, "binding_energy_eV": {"r²SCAN": 290.11, "HSE06": 290.17, "PBEsol": 290.1}, "shifts": [{"from": "free SiMe3(OH)'s C bonded to 3 H and Si", "eV": {"r²SCAN": 0.25, "HSE06": 0.28, "PBEsol": 0.19}, "initial-state_part_in_r²SCAN_eV": 1.13, "final-state_part_in_r²SCAN_eV": -0.88}], "in_r²SCAN": {"bader_charge_without_and_with_the_hole_e": [-0.77, -1.43], "species'_gain_of_bader_electrons_with_the_hole": 0.07, "range_of_the_like_atoms'_initial-state_shifts_from_this_one_eV": [-0.19, 0.08], "correction_for_the_hole's_images_already_included_eV": 3.14}}, {"line": "Al 2p3/2", "atom": "Al4", "which_is": "surface Al bonded to 5 O, and to O of the species", "atoms_like_it_with_itself": 1, "bond_lengths_ang": {"O": [1.83, 1.88, 1.89, 1.95, 2.09], "species O": [1.97]}, "height_over_the_clean_face's_outermost_heavy_atom_ang": -2.0, "binding_energy_eV": {"r²SCAN": 79.99, "HSE06": 79.96, "PBEsol": 79.68}, "shifts": [{"from": "the substrate's own line", "eV": {"r²SCAN": 0.79, "HSE06": 0.8, "PBEsol": 0.74}, "initial-state_part_in_r²SCAN_eV": 0.66, "final-state_part_in_r²SCAN_eV": 0.13}], "in_r²SCAN": {"bader_charge_without_and_with_the_hole_e": [2.53, 2.98], "correction_for_the_hole's_images_already_included_eV": 2.79}}], "agreement_of_the_functionals": {"shifts_whose_sign_they_agree_on": 5, "shifts_whose_sign_they_disagree_on": 0, "their_mean_span": "0.10 eV, or 9% of the shifts' mean size"}, "clean_face's_top_atoms'_binding_energies_in_r²SCAN_eV": ["O bonded to H and 2 Al, 1.3 Å deep: 537.32", "O bonded to H and 2 Al, 2.4 Å deep: 537.54", "Al bonded to 5 O, 1.4 Å deep: 79.40", "Al bonded to 5 O, 3.2 Å deep: 79.84", "O bonded to H and Al, 0.0 Å deep: 536.31", "O bonded to H and Al, 0.5 Å deep: 537.19", "O bonded to H and 3 Al, 2.9 Å deep: 537.35", "Al bonded to 6 O, 2.8 Å deep: 79.67", "O bonded to 3 Al, 2.8 Å deep: 535.97", "O bonded to 3 Al, 2.8 Å deep: 536.76", "Al bonded to 4 O, 3.0 Å deep: 79.31", "O bonded to 2 Al, 2.5 Å deep: 535.84"], "structure": {"about": "In Å, with z along the outward normal. The atoms with lines are numbered, and the rest of the species and the slab's nearest atoms follow.", "cell_ang": [[10.363, 0.0, 0.0], [-0.074, 10.699, 0.0], [0.0, 0.0, 25.0]], "atoms": ["Si1 0.00 0.00 0.00", "O2 1.20 0.45 -1.12", "C3 -0.47 -1.77 -0.28", "Al4 1.62 0.58 -3.05", "C 0.81 0.24 1.66", "H 0.13 -0.05 2.46", "H 1.08 1.29 1.82", "H 1.71 -0.37 1.75", "H -0.69 -1.95 -1.34", "H -1.36 -2.03 0.29", "H 0.33 -2.44 0.06", "C -1.45 1.12 -0.26", "H -2.18 0.98 0.54", "H -1.14 2.17 -0.26", "H -1.94 0.91 -1.21", "H 2.06 0.68 -0.74", "O 2.68 -0.91 -3.02", "O 0.04 -0.34 -3.47", "O 2.97 1.76 -2.44", "H 0.87 -3.22 -1.60", "O 0.51 2.10 -3.53", "O 2.62 0.90 -4.85", "H -3.05 2.88 -1.12", "H 2.69 2.62 -2.07", "O -2.48 1.54 -3.52", "Al -0.83 1.10 -4.07", "O 1.66 -3.51 -2.06", "O -3.01 3.62 -1.72", "Al 3.63 -0.68 -4.58", "O -0.88 -3.12 -3.89", "Al 3.98 1.97 -3.96", "Al 0.06 -1.69 -4.63", "Al 1.09 3.43 -4.51", "O 1.69 -1.91 -5.20", "O 4.93 0.45 -3.87", "Al 6.65 0.31 -4.08", "Al -3.13 3.30 -3.48", "O 7.04 -1.29 -3.58", "Al 3.21 -2.54 -2.53", "O 2.84 3.60 -4.43"]}, "run_times": ["the ground state of a slab in VASP, in PBEsol and then r²SCAN and then HSE06, with its answer to a field (126 atoms): 786 s on 16 vCPUs (AMD EPYC).", "a core hole of a slab in VASP, in PBEsol and then r²SCAN and then HSE06, 4 runs (126 atoms): 363 to 721 s each on 16 vCPUs (AMD EPYC, Intel Xeon)."]}